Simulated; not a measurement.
{"formula": "CsNaSe", "space_group": "P4/nmm", "property": "relaxed structure and formation energy", "method": {"name": "r²SCAN+rVV10", "program": "dft", "known_error": "On compounds with a large volume per atom in our tests, it missed measured formation enthalpies by 0.06 eV per atom and volumes by 1.7% on average. Its competing phases and elements may have used any of our builds. Put on one zero, their energies agreed within 0.13 meV per atom in nine of ten, but about one magnetic run in fifty ended in another state."}, "notes": ["A learned potential took the relaxation's first steps, and DFT finished it. No distortion of lower symmetry was looked for, except any that an order of spins or orbitals brings, so the crystal may be unstable against one.", "The hull is built from a list of measured and predicted phases of these elements, in the same method. Most of those were relaxed by a learned potential and then loosely by DFT, which in a few left the potential's cell as it was.", "The formation energy is relative to bcc Cs, bcc Na and trigonal Se.", "The gap in r²SCAN+rVV10 is typically 20 to 30% too narrow, by our tests."], "caution": "Some of these results are doubtful; see the notes after them.", "values": {"formation_energy_eV_per_atom": -1.339, "energy_above_hull_meV_per_atom": 0, "cohesive_energy_eV_per_atom": 2.88, "band_gap_eV": 2.72, "gap_is_direct": false, "least_direct_gap_eV": 2.84, "density_g_per_cm3": 3.96, "volume_Å3_per_atom": 32.81, "magnetic_order": "none", "dimensions_of_bonding": 3, "is_polar": false, "nearest_neighbours_Å": {"Na–Se": 2.93, "Cs–Se": 3.66}, "neighbours": {"Cs": "5 Se (1 at 3.66 and 4 at 3.71 Å) [CsSe₅ square pyramid; 1 more Se at 4.40 Å]", "Na": "4 Se at 2.93 Å [NaSe₄ tetrahedron, angles 107 to 115°]", "Se": "4 Na at 2.93 Å and 5 Cs (1 at 3.66 and 4 at 3.71 Å)"}, "shortest_distances_of_other_pairs_Å": {"Na–Na": 3.49, "Cs–Na": 3.75}, "lowest_mixture_of_other_formulas": [{"formula": "Cs2Se", "space_group": "Pnma", "share_of_atoms": 0.5, "formation_energy_eV_per_atom": -1.319, "structure_is_from": "the Materials Project"}, {"formula": "Na2Se", "space_group": "Fm-3m", "share_of_atoms": 0.5, "formation_energy_eV_per_atom": -1.253, "structure_is_from": "the Materials Project"}], "energy_above_that_mixture_meV_per_atom": -53}, "measured": ["Measured at an unlisted temperature: a = 4.990 Å and c = 8.087 Å (Zeitschrift für Naturforschung B 48, 1737, 1993; COD 7222468). The relaxed volume is 2.3% smaller. In the measured cell, the relaxed fractional coordinates put every atom within 0.12 Å of its measured place.", "Measured: volume 33.56 Å³/atom (diffraction)."], "structure": {"origin_choice": 2, "cell": {"a": 4.941, "c": 8.062}, "sites": [["Cs", "2c", 0.25, 0.25, 0.3505], ["Na", "2a", 0.75, 0.25, 0], ["Se", "2c", 0.25, 0.25, 0.8045]], "relaxed_in": "r²SCAN+rVV10", "before_relaxation": {"source": "a measured one from the Crystallography Open Database", "space_group": "P4/nmm", "origin_choice": 2, "cell": {"a": 4.99, "c": 8.087}, "sites": [["Cs", "2c", 0.25, 0.25, 0.35], ["Na", "2a", 0.75, 0.25, 0], ["Se", "2c", 0.25, 0.25, 0.79]]}}, "notes_on_the_results": {"notes": ["Through its 4 Se, Na shares edges with 4 Na, and corners with 4 Na (Na–Se–Na 115°). That count leaves out Cs.", "Learned potentials relaxed some other structures of this formula and put them higher, and DFT didn't calculate them, so one may still be lower. The nearest is in space group Pnma, and is estimated to lie about 40 meV per atom higher.", "The relaxed crystal is itself among the listed phases, one from the Materials Project, and the Materials Project or the COD lists a sample in its space group.", "No moments survive from a start with parallel spins.", "The band gap is indirect, from Z to Γ. The least direct gap lies at Γ."]}, "run_times": {"relaxation_and_ground_state": ["r²SCAN+rVV10 single point, 2 runs (6 atoms): 9 s (75 k-points, spin-polarised) and 10 s (192 k-points) on 4 vCPUs (AMD EPYC).", "r²SCAN+rVV10 relaxation (6 atoms, 75 k-points, 5 steps): 8 s on 4 vCPUs (AMD EPYC).", "r²SCAN+rVV10 single point with band energies, 3 runs (6 atoms, 75 k-points): from 6 s (bands at 59 k-points) to 6 s (bands at 5 k-points) on 4 vCPUs (AMD EPYC), summing to 18 s.", "Together these used 3.0 vCPU-minutes."]}}